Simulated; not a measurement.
{"formula": "Ba5SiO4Br6", "space_group": "C2/c", "property": "band gap", "method": {"name": "HSE06, without phonons or spin–orbit coupling, but for the values that name the coupling", "program": "dft"}, "structure": {"cell": {"a": 9.69, "b": 15.154, "c": 12.073, "beta": 105.18}, "sites": [["Ba", "4e", 0, 0.7095, 0.25], ["Ba", "8f", 0.0501, 0.122, 0.4839], ["Ba", "8f", 0.1598, 0.4242, 0.1349], ["Si", "4e", 0, 0.9251, 0.25], ["O", "8f", 0.0773, 0.0195, 0.8658], ["O", "8f", 0.1185, 0.1402, 0.7158], ["Br", "4c", 0.25, 0.25, 0], ["Br", "4e", 0, 0.2564, 0.25], ["Br", "8f", 0.134, 0.3496, 0.5507], ["Br", "8f", 0.1879, 0.4678, 0.8675]], "relaxed_in": "r²SCAN+rVV10", "starting_structure": "a calculated one from the Materials Project"}, "values": {"band_gap_eV": 5.79, "gap_type": "direct", "valence_top_at": "Γ", "conduction_bottom_at": "Γ", "least_direct_gap_eV": 5.79, "band_gap_with_spin_orbit_eV": 5.75}, "ground_state": {"method": "r²SCAN+rVV10", "program": "dft", "energy_above_hull_meV_per_atom": 0, "band_gap_eV": 5.08, "magnetic_order": "none"}, "notes_on_the_results": {"notes": ["The gap with spin–orbit coupling is HSE06's, less the 0.04 eV that the coupling takes from the gap in r²SCAN on this structure."], "on_the_method": {"known_error": "In our tests on crystals other than halides to which it gave 4 to 6 eV, HSE06 missed 14 measured band gaps by 0.4 eV on average, nearly always too narrow, and 28 edges of absorption by as much, either way."}}, "run_times": {"this_property": ["HSE06 single point with band energies (32 atoms, 8 k-points, bands at 4 k-points): 54 s on 32 vCPUs (AMD EPYC).", "r²SCAN single point (32 atoms, 12 k-points): 27 s on 4 vCPUs (AMD EPYC).", "r²SCAN single point (32 atoms, 45 k-points): 23 s on 16 vCPUs (AMD EPYC).", "r²SCAN single point with band energies, 2 runs (32 atoms, 12 k-points): 15 s (bands at 11 k-points) and 33 s (bands at 56 k-points) on 16 vCPUs (AMD EPYC).", "r²SCAN+SOC single point with band energies (32 atoms, 12 k-points, with a search for the band edges over many further k-points): 63 s on 16 vCPUs (AMD EPYC).", "Together these used 66 vCPU-minutes.", "Of these, the runs added for a study of the band edges with spin–orbit coupling (methods run: r²SCAN, r²SCAN+SOC) used 38 vCPU-minutes.", "A calculation may also rest on runs that weren't added for it."]}}